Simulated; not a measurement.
{"formula": "LaAs", "space_group": "Fm-3m", "property": "relaxed structure and formation energy", "method": {"name": "r²SCAN+rVV10", "program": "dft", "known_error": "On compounds with a large volume per atom in our tests, it missed measured formation enthalpies by 0.06 eV per atom and volumes by 1.7% on average. Its competing phases and elements may have used any of our builds. Put on one zero, their energies agreed within 0.13 meV per atom in nine of ten, but about one magnetic run in fifty ended in another state."}, "notes": ["A learned potential took the relaxation's first steps, and DFT finished it. No distortion of lower symmetry was looked for, except any that an order of spins or orbitals brings, so the crystal may be unstable against one.", "The hull is built from a list of measured and predicted phases of these elements, in the same method. Most of those were relaxed by a learned potential and then loosely by DFT, which in a few left the potential's cell as it was.", "The formation energy is relative to double hcp La and grey As."], "caution": "Some of these results are doubtful; see the notes after them.", "structure": {"cell": {"a": 6.176}, "sites": [["La", "4a", 0, 0, 0], ["As", "4b", 0.5, 0.5, 0.5]], "relaxed_in": "r²SCAN+rVV10", "before_relaxation": {"source": "a measured one from the Crystallography Open Database", "space_group": "Fm-3m", "cell": {"a": 6.151}, "sites": [["La", "4a", 0, 0, 0], ["As", "4b", 0.5, 0.5, 0.5]]}}, "values": {"formation_energy_eV_per_atom": -1.834, "energy_above_hull_meV_per_atom": 0, "cohesive_energy_eV_per_atom": 5.48, "band_gap_eV": 0.0, "states_at_fermi_level_per_eV_per_atom": 0.02, "unenhanced_sommerfeld_coefficient_mJ_per_K2_per_mol_of_atoms": 0.05, "density_g_per_cm3": 6.03, "volume_Å3_per_atom": 29.45, "magnetic_order": "none", "dimensions_of_bonding": 3, "is_polar": false, "nearest_neighbours_Å": {"La–As": 3.09}, "neighbours": {"La": "6 As at 3.09 Å [LaAs₆ octahedron]", "As": "6 La at 3.09 Å"}, "lowest_mixture_of_other_formulas": [{"formula": "La6As5", "space_group": "C2/m", "share_of_atoms": 0.786, "formation_energy_eV_per_atom": -1.649, "structure_is_from": "Alexandria"}, {"formula": "LaAs2", "space_group": "P2_1/c", "share_of_atoms": 0.214, "formation_energy_eV_per_atom": -1.253, "structure_is_from": "the Materials Project"}], "energy_above_that_mixture_meV_per_atom": -270}, "measured": ["Measured at an unlisted temperature: a = 6.151 Å (Physica Status Solidi, Sectio A: Applied Research 137, 45, 1993; COD 1527913). The relaxed volume is 1.2% larger.", "The measured topological class is trivial, by angle-resolved photoemission (quoted by Chen et al., arXiv:2104.12879, 2021).", "Measured: cohesive energy 1039 kJ/mol, or 5.384 eV per atom (heats of formation).", "Measured: cohesive energy 1039 kJ/mol (heats of formation).", "Measured: formation enthalpy -73 kcal/mol (NaCl structure).", "Measured: volume 28.72 Å³/atom (diffraction)."], "notes_on_the_results": {"notes": ["The states at the Fermi level are averaged over about 0.1 eV. Its bands overlap so little that this average may be what gives it most of them, so they and the Sommerfeld coefficient are only rough.", "Through its 6 As, La shares edges with 12 La, and corners with 6 La (La–As–La 180°).", "Learned potentials relaxed some other structures of this formula and put them higher, and DFT didn't calculate them. The nearest is in space group Pm-3m, and is estimated to lie about 410 meV per atom higher.", "The relaxed crystal is itself among the listed phases, one from the Materials Project, and the Materials Project or the COD lists a sample in its space group.", "No lower state came from starting with parallel spins.", "Any gap is under 0.05 eV, as the valence and conduction bands touch or nearly do. They are at most 0.02 eV apart.", "Its bands, in r²SCAN+rVV10, touch or overlap only slightly, and that functional can close a real gap."]}, "run_times": {"relaxation_and_ground_state": ["r²SCAN+rVV10 single point, 4 runs (2 atoms): from 4 s (6×6×6 k-mesh, spin-polarised) to 6 s (1,024 k-points, spin-polarised, light settings) on 4 vCPUs, summing to 20 s.", "r²SCAN+rVV10 relaxation, 2 runs (2 atoms): 6 s (15×15×15 k-mesh, 2 steps) and 7 s (12×12×12 k-mesh, 4 steps) on 4 vCPUs (Intel Xeon 6975P-C).", "r²SCAN+rVV10 single point with band energies, 3 runs (2 atoms, 9×9×9 k-mesh): from 3 s (bands at 11 k-points) to 13 s (bands at 133 k-points) on 4 vCPUs (AMD EPYC), summing to 26 s.", "Together these used 3.9 vCPU-minutes."]}}